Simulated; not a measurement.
{"material": "amorphous Ge₁₈Sb₁₁Si₁₀Te₆₁", "family": "selector and phase-change alloys", "design": {"base": "Te", "second": "Ge", "second_percent": 18, "third": "Sb", "third_percent": 11, "fourth": "Si", "fourth_percent": 10}, "nominal_atomic_percent": {"Ge": 18.0, "Sb": 11.0, "Si": 10.0, "Te": 61.0}, "method": "One cell of this glass, which learned potentials quenched from the melt and DFT then relaxed. One cell's values scatter about the glass's. The melts were cooled under a load, which was chosen to bring six trial glasses near their measured densities. So fast a quench leaves more disorder than a real glass has, and the composition may really crystallise or unmix. VASP then calculated the cells in r²SCAN+rVV10 at one k-point, without spin. A cell counts as relaxed if no force is over 0.15 eV/Å. A learned potential proposes how the ions follow a strain or a field, and directions in which it slides are pinned. That can leave one cell's modulus a fifth too high. The moduli are Voigt's averages, an upper bound. Neighbours are counted within 0.4 Å of the sum of their covalent radii but not across four-membered rings, and their means are over the atoms. The mean bond length averages each kind of bond's median. The formation energy is from the elements' crystals and molecules, whose runs had their own cutoff and k-meshes, with no correction. The electrons' responses are plain r²SCAN's. The spectrum is of independent electrons on a finer mesh, with the empty bands raised by HSE06's shift. Tauc's line is fitted where α is 100,000 to 400,000 per cm. The index is at 1550 nm, from that spectrum alone. The index leaves out the defects' absorption, below the Tauc gap or under 0.25 eV in r²SCAN. A nearly gapless cell's index can be a fifth from the others'.", "check_against_measurements": {"summary": "Against measurements on chalcogenide films and glasses, this method's mean error, and its root-mean-square error in a change, were: density 3% low and 4% (32 cases, and 1 with no value); Young's modulus 14% low and 20% (32 cases); index 7% high and 11% (18 cases); dielectric constant κ 4% high and 24% (8 cases, and 2 with no value); Tauc gap 22% low and 29% (27 cases). Over amorphous materials of all sorts, they were 1% high and 2% for 50 bond lengths, and 1% high and 13% for 53 coordination numbers. Between like materials the Tauc gap did no better than predicting no change. There were too few cases to judge dielectric constant κ. No formation energy or thermal conductivity was compared.", "properties": {"density": {"bar": "met", "least_change_taken_as_resolved": "10%"}, "Young's modulus": {"bar": "missed, with an error in a change of 20%, against a bar of 13% and 44% for predicting no change", "least_change_taken_as_resolved": "22%"}, "refractive index": {"bar": "missed, with an error in a change of 11%, against a bar of 3.5% and 22% for predicting no change", "least_change_taken_as_resolved": "13%"}, "mean bond length": {"bar": "missed, with an error in a change of 2.7% among films, against a bar of 2% and 22% for predicting no change", "least_change_taken_as_resolved": "4%"}, "mean coordination number": {"bar": "missed, with an error in a change of 13% (15% among films), against a bar of 10% and 69% for predicting no change", "least_change_taken_as_resolved": "17%"}}, "failed": {"Tauc gap, between like materials": "an error in a change of 29%, against a bar of 9% and 24% for predicting no change"}}, "atoms_in_the_cell": {"Ge": 18, "Sb": 10, "Si": 10, "Te": 60}, "density_g_per_cm3": 5.246, "youngs_modulus_gpa": 22.923, "mean_coordination": 2.735, "mean_bond_length_angstrom": 2.687, "formation_energy_ev_per_atom": 0.03, "static_dielectric_constant": 27.826, "refractive_index": 4.204, "tauc_gap_ev": 0.674, "bulk_modulus_gpa": 17.168, "shear_modulus_gpa": 8.972, "electronic_dielectric_constant": 13.721, "hse06_gap_between_levels_at_gamma_ev": 0.807, "failures": [], "structure_from_the_learned_potential": {"cubic_cell_side_angstrom": 14.832, "positions_angstrom": {"Ge": [[7.187, 4.217, 13.112], [1.895, 0.796, 2.252], [6.368, 5.131, 8.201], [0.622, 12.939, 4.072], [1.097, 13.746, 10.804], [11.018, 5.596, 13.863], [1.847, 3.113, 1.411], [5.587, 14.412, 8.295], [3.051, 10.142, 4.558], [12.732, 14.223, 8.449], [14.31, 3.894, 1.575], [3.139, 13.471, 13.687], [12.85, 2.817, 11.005], [14.695, 4.805, 8.536], [6.52, 11.184, 7.392], [5.072, 1.951, 14.703], [0.674, 13.18, 14.122], [6.384, 2.667, 7.52]], "Sb": [[11.823, 4.556, 4.43], [5.753, 7.521, 6.078], [3.993, 5.917, 0.364], [10.048, 14.221, 3.008], [10.298, 9.754, 14.247], [0.86, 3.583, 4.775], [2.924, 9.602, 14.791], [11.579, 12.455, 10.227], [0.801, 5.494, 12.76], [9.268, 14.004, 7.068]], "Si": [[9.62, 13.165, 13.518], [12.029, 11.824, 5.373], [4.422, 7.332, 10.295], [2.09, 7.116, 6.683], [8.988, 6.581, 5.524], [10.612, 7.414, 2.181], [11.892, 6.559, 11.646], [14.367, 9.836, 5.984], [8.437, 0.022, 14.614], [8.312, 7.158, 11.17]], "Te": [[7.478, 13.966, 1.942], [12.823, 14.195, 5.703], [1.243, 11.107, 10.998], [9.204, 11.698, 8.796], [4.084, 14.599, 1.13], [10.431, 14.598, 11.599], [7.114, 6.36, 3.875], [14.347, 5.841, 3.339], [13.386, 3.865, 13.954], [11.536, 1.667, 8.826], [5.622, 10.217, 4.968], [3.599, 4.328, 2.842], [13.45, 10.559, 3.674], [14.78, 10.753, 13.421], [2.732, 2.877, 13.798], [14.555, 14.263, 1.479], [11.425, 12.295, 0.249], [10.454, 8.458, 10.73], [0.662, 3.107, 10.402], [12.379, 10.447, 7.426], [4.445, 4.87, 10.091], [7.782, 0.918, 9.074], [6.491, 8.793, 10.509], [2.783, 7.566, 4.286], [14.144, 7.677, 11.705], [8.871, 9.167, 1.787], [2.514, 11.548, 2.458], [2.59, 4.673, 6.907], [8.166, 11.264, 12.905], [9.614, 11.886, 4.668], [12.05, 5.036, 9.616], [9.712, 3.221, 12.747], [9.688, 4.489, 6.62], [2.311, 0.398, 4.739], [6.627, 13.552, 6.01], [14.194, 14.66, 12.459], [10.036, 4.964, 2.022], [14.443, 7.456, 6.923], [8.425, 4.951, 9.946], [4.73, 11.466, 13.622], [12.511, 7.823, 0.611], [13.072, 2.096, 3.023], [5.066, 8.357, 1.331], [3.404, 14.824, 11.461], [3.077, 7.607, 12.418], [9.446, 1.577, 4.844], [6.717, 2.166, 4.917], [6.74, 3.62, 0.939], [13.668, 3.086, 6.682], [1.288, 6.837, 0.528], [0.531, 14.377, 8.382], [8.254, 8.288, 7.193], [4.653, 12.162, 9.093], [1.572, 11.312, 6.448], [10.284, 1.722, 0.243], [3.984, 1.561, 7.985], [3.28, 8.629, 8.382], [6.608, 0.673, 12.965], [8.202, 6.76, 13.652], [11.177, 7.61, 4.66]]}}, "structure_relaxed_by_dft": {"cubic_cell_side_angstrom": 14.905, "positions_angstrom": {"Ge": [[7.255, 4.196, 13.173], [1.936, 0.837, 2.245], [6.422, 5.216, 8.227], [0.669, 13.057, 4.157], [1.044, 13.771, 10.877], [11.117, 5.553, 14.002], [1.878, 3.181, 1.404], [5.565, 14.536, 8.308], [3.103, 10.247, 4.585], [12.81, 14.308, 8.525], [14.397, 3.98, 1.546], [3.095, 13.454, 13.743], [13.038, 2.772, 11.068], [14.71, 4.912, 8.614], [6.522, 11.25, 7.479], [5.152, 1.958, 14.788], [0.615, 13.225, 14.192], [6.338, 2.754, 7.517]], "Sb": [[11.882, 4.578, 4.513], [5.774, 7.529, 6.103], [4.176, 5.863, 0.405], [10.057, 14.403, 3.02], [10.41, 9.788, 14.348], [0.822, 3.607, 4.78], [2.987, 9.623, 14.904], [11.686, 12.48, 10.247], [0.859, 5.619, 12.769], [9.266, 14.122, 7.011]], "Si": [[9.635, 13.181, 13.499], [12.053, 11.921, 5.387], [4.426, 7.37, 10.32], [2.107, 7.132, 6.742], [9.067, 6.628, 5.562], [10.703, 7.444, 2.224], [11.925, 6.518, 11.742], [14.481, 9.882, 5.972], [8.478, 14.872, 14.625], [8.279, 7.146, 11.275]], "Te": [[7.541, 13.948, 1.872], [12.76, 14.332, 5.821], [1.335, 11.145, 11.158], [9.396, 11.747, 8.731], [4.085, 14.682, 1.076], [10.409, 14.61, 11.559], [7.178, 6.339, 3.921], [14.439, 5.874, 3.415], [13.453, 3.89, 13.987], [11.621, 1.67, 8.904], [5.694, 10.25, 4.982], [3.664, 4.366, 2.853], [13.488, 10.7, 3.687], [14.769, 10.804, 13.501], [2.852, 2.983, 13.848], [14.661, 14.36, 1.51], [11.458, 12.378, 0.187], [10.448, 8.406, 10.819], [0.711, 3.101, 10.339], [12.473, 10.496, 7.424], [4.441, 4.914, 10.076], [7.75, 1.002, 9.049], [6.513, 8.809, 10.507], [2.766, 7.674, 4.354], [14.159, 7.736, 11.731], [8.963, 9.21, 1.809], [2.431, 11.591, 2.474], [2.689, 4.699, 6.804], [8.261, 11.212, 12.883], [9.626, 12.042, 4.669], [12.123, 4.983, 9.7], [9.818, 3.206, 12.834], [9.72, 4.54, 6.701], [2.403, 0.36, 4.723], [6.59, 13.589, 6.042], [14.116, 14.657, 12.46], [10.077, 4.986, 2.118], [14.535, 7.52, 7.017], [8.35, 4.913, 10.101], [4.821, 11.531, 13.816], [12.634, 7.864, 0.699], [13.173, 2.174, 3.037], [5.105, 8.394, 1.396], [3.348, 14.857, 11.56], [3.15, 7.632, 12.48], [9.307, 1.678, 4.822], [6.586, 2.196, 4.92], [6.854, 3.604, 0.98], [13.759, 3.15, 6.739], [1.398, 6.701, 0.502], [0.524, 14.398, 8.425], [8.303, 8.406, 7.129], [4.696, 12.295, 9.219], [1.63, 11.404, 6.461], [10.337, 1.647, 0.231], [3.956, 1.644, 8.095], [3.223, 8.686, 8.463], [6.634, 0.688, 13.005], [8.118, 6.742, 13.757], [11.285, 7.632, 4.709]]}}, "run_times": ["melt and quench on a learned NEP in LAMMPS, and an anneal on PET-MAD-S 1.6, 6 runs (98 to 102 atoms): 966 to 1,153 s each on 4 vCPUs (AMD EPYC).", "r²SCAN+rVV10 relaxation in VASP, 6 runs (98 to 102 atoms): 380 to 1,911 s each on 16 vCPUs (AMD EPYC, Intel Xeon).", "r²SCAN response to a field in VASP, 3 runs (98 to 102 atoms): 2,349 to 3,300 s each on 16 vCPUs (AMD EPYC, Intel Xeon).", "r²SCAN+rVV10 force constants in VASP, 3 runs (98 to 102 atoms): 583 to 773 s each on 16 vCPUs (AMD EPYC).", "r²SCAN+rVV10 elastic constants in VASP, 6 runs (98 to 102 atoms): 1,069 to 1,705 s each on 16 vCPUs (AMD EPYC).", "HSE06 levels in VASP, 4 runs (98 to 102 atoms): 217 to 265 s each on 16 vCPUs (AMD EPYC, Intel Xeon).", "r²SCAN optical spectrum in VASP, 4 runs (98 to 102 atoms): 446 to 981 s each on 16 vCPUs (AMD EPYC, Intel Xeon).", "r²SCAN response to a field in VASP, with no result: 127 s on 16 vCPUs (AMD EPYC)."]}